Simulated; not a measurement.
{"formula": "Ag2HgSnSe3S", "space_group": "Cm", "property": "surface energy and band edges", "of": {"face": "(0 1 0)", "termination": "Se, with Ag at 0.11 Å beneath it as cut"}, "method": {"name": "r²SCAN+rVV10 on a slab", "program": "dft"}, "notes": ["The cut parts a slightly buckled plane of atoms, and a face that ends in the whole plane can have very different values.", "The cut breaks 7.9 Ag–Se (2.60 to 2.66 Å) and 4.0 Hg–Se (2.67 Å) bonds per nm², for the two new faces together.", "The slab is bare and stoichiometric. A learned potential (PET-OMat) chose its cut and starting positions, from which r²SCAN+rVV10 relaxed it, with its middle held.", "The values leave out spin–orbit coupling.", "The remaining notes are on the crystal's structure and ground state.", "The ground state's two gaps alone don't show whether spin–orbit coupling has inverted the bands.", "r²SCAN+rVV10 puts Cu's and Ag's filled d levels too high, so such a compound's gap is typically 0.6 to 1.1 eV too narrow, and can close."], "caution": "Some of these results are doubtful; see the notes after them.", "structure": {"cell": {"a": 8.322, "b": 8.426, "c": 7.347, "beta": 124.2}, "sites": [["Ag", "4b", 0, 0.2289, 0], ["Hg", "2a", 0.5324, 0, 0.4838], ["Sn", "2a", 1.0208, 0, 0.4839], ["Se", "2a", 0.6487, 0, 0.2159], ["Se", "4b", 0.1242, 0.2418, 0.7356], ["S", "2a", 0.146, 0, 0.2554]], "relaxed_in": "r²SCAN+rVV10", "starting_structure": "a calculated one from the Open Quantum Materials Database", "slab": {"atoms": 40, "thickness_A": 21.1, "surface_cell": {"a": 7.35, "b": 7.38, "gamma": 111.2}}}, "values": {"surface_energy_J_per_m2": null, "ionisation_energy_eV": null, "electron_affinity_eV": null}, "ground_state": {"method": "r²SCAN+rVV10", "program": "dft", "energy_above_hull_meV_per_atom": 24, "magnetic_order": "none"}, "notes_on_the_results": {"notes": ["More than 3.5 Å below the face, neighbouring atoms move 0.5 Å against each other as the slab relaxes, so it may no longer be a piece of this crystal. So its figures are unreliable, and none is given as a value."], "on_the_method": {"known_error": "None applies, since it gives no value."}}, "run_times": {"this_property": ["The learned potential PET-OMat, first guess at the structure, which DFT may not use (8 atoms): 9 s on 4 vCPUs (AMD EPYC).", "The learned potential PET-OMat, screening and relaxations of candidate slabs, 4 runs (at most 128 atoms): from 50 s (1 face) to 3.5 min (13 faces) on 16 vCPUs (AMD EPYC), summing to 6.5 min.", "r²SCAN+rVV10 single point, 12 runs: from 43 s (48 atoms, 6 k-points, cell with vacuum) to 4.3 min (64 atoms, 40 k-points, cell with vacuum) on 16 vCPUs (AMD EPYC), summing to 22 min.", "r²SCAN+rVV10 single point, 5 runs: from 47 s (8 atoms, 150 k-points) to 3.1 min (24 atoms, 16 k-points, cell with vacuum) on 4 vCPUs, summing to 6.6 min.", "r²SCAN+rVV10 relaxation in a fixed cell, 3 runs (cell with vacuum, 7 steps): from 84 s (48 atoms, 6 k-points) to 2.0 min (64 atoms, 6 k-points) on 16 vCPUs, summing to 5.1 min.", "r²SCAN+rVV10 relaxation in a fixed cell (48 atoms, 6 k-points, cell with vacuum, 7 steps): 6 s on one H100 GPU.", "r²SCAN+rVV10 relaxation in a fixed cell (24 atoms, 9 k-points, cell with vacuum, 9 steps): 87 s on 4 vCPUs (AMD EPYC 9R45).", "r²SCAN+rVV10 single point with band energies, 2 runs (cell with vacuum): 78 s (40 atoms, 16 k-points, bands at 20 k-points) and 3.8 min (64 atoms, 12 k-points, bands at 17 k-points) on 16 vCPUs (AMD EPYC).", "r²SCAN+rVV10 single point with band energies, 2 runs (8 atoms, bands at 1 k-point): 15 s (75 k-points) and 18 s (100 k-points) on 4 vCPUs (AMD EPYC).", "HSE06 single point with band energies, 2 runs (8 atoms, 75 k-points): 39 s (bands at 5 k-points) and 43 s (bands at 1 k-point) on 16 vCPUs (AMD EPYC).", "HSE06 single point (8 atoms, 75 k-points): 53 s on 16 vCPUs (AMD EPYC).", "HSE06 single point (48 atoms, 6 k-points, cell with vacuum): 35 min on 32 vCPUs (AMD EPYC).", "Together these used 30 vCPU-hours and 6 s of an H100.", "These runs were for 4 cuts of its faces together."]}}